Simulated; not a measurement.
{"formula": "VO2", "space_group": "Pca2_1", "property": "surface energy and band edges", "of": {"face": "(1 1 0)", "termination": "O, with V at 0.64 Å beneath it as cut"}, "method": {"name": "r²SCAN+U (U = 1 eV on V) on a slab", "program": "dft"}, "notes": ["The cut breaks 11.7 V–O (1.77 to 1.88 Å) bonds per nm², for the two new faces together.", "In the slab, the orbitals that have a U started from the crystal's own filling. The free atoms were slightly shaken. The outer ions' other fillings weren't searched, and one may lie lower.", "The slab is bare and stoichiometric. A learned potential (PET-OMat) chose its cut and starting positions, from which r²SCAN+U relaxed it.", "The remaining notes are on the crystal's structure and ground state.", "r²SCAN+U can choose the wrong magnetic order, or give one to a crystal that really has none.", "A U can give moments to a compound with one d electron that really has none, as it does the metal SrVO₃, and VO₂, whose ions really pair.", "With a U, an order of the d orbitals can distort a crystal far more than it really does."], "caution": "Some of these results are doubtful; see the notes after them.", "values": {"surface_energy_J_per_m2": null, "ionisation_energy_eV": null, "electron_affinity_eV": null}, "structure": {"cell": {"a": 5.36, "b": 4.473, "c": 4.896}, "sites": [["V", "4a", 0.0823, 0.249, 0], ["O", "4a", 0.1143, 0.479, 0.3475], ["O", "4a", 0.1305, 0.0269, 0.6713]], "relaxed_in": "r²SCAN+U (U = 1 eV on V)", "starting_structure": "a calculated one from the Open Quantum Materials Database", "slab": {"atoms": 36, "thickness_A": 10.3, "surface_cell": {"a": 4.9, "b": 6.98, "gamma": 90.0}}}, "ground_state": {"method": "r²SCAN+U", "program": "dft", "energy_above_hull_meV_per_atom": 0, "magnetic_order": "ferromagnetic"}, "notes_on_the_results": {"notes": ["The slab, or the cell that it's set against, may not have kept the crystal's state of spins and orbitals, since the slab has under a quarter of that cell's gap. So its figures are unreliable, and none is given as a value.", "The remaining notes are on the crystal's structure and ground state.", "The crystal's relaxation began in space group Pbcn with 12 atoms in the primitive cell, and didn't keep that symmetry."], "on_the_method": {"known_error": "None applies, since it gives no value."}}, "run_times": {"this_property": ["The learned potential PET-OMat, first guess at the structure, which DFT may not use (12 atoms): 8 s on 4 vCPUs (AMD EPYC).", "The learned potential PET-OMat, screening and relaxations of candidate slabs, 4 runs (at most 96 atoms): from 49 s (1 face) to 5.3 min (13 faces) on 16 vCPUs, summing to 9.2 min.", "r²SCAN+U relaxation in a fixed cell, 12 runs (spin-polarised): from 43 s (12 atoms, 300 k-points, 7 steps) to 5.0 min (60 atoms, 25 k-points, cell with vacuum, 6 steps) on 16 vCPUs, summing to 29 min.", "r²SCAN+U single point, 4 runs (12 atoms, spin-polarised): from 21 s (294 k-points) to 36 s (288 k-points) on 4 vCPUs (AMD EPYC), summing to 1.9 min.", "r²SCAN+U single point, 16 runs (spin-polarised): from 11 s (24 atoms, 16 k-points, cell with vacuum) to 11 min (60 atoms, 143 k-points, cell with vacuum) on 16 vCPUs, summing to 29 min.", "r²SCAN+U single point with band energies, 4 runs (spin-polarised, cell with vacuum): from 89 s (36 atoms, 42 k-points, bands at 46 k-points) to 4.0 min (60 atoms, 36 k-points, bands at 38 k-points) on 16 vCPUs (AMD EPYC), summing to 11 min.", "r²SCAN+U single point with band energies, 2 runs (12 atoms, bands at 1 k-point, spin-polarised): 13 s (64 k-points) and 23 s (216 k-points) on 4 vCPUs (AMD EPYC).", "HSE06 single point with band energies (12 atoms, 64 k-points, bands at 4 k-points, spin-polarised): 36 s on 16 vCPUs (AMD EPYC).", "HSE06 single point, 4 runs (spin-polarised, cell with vacuum): from 19 min (24 atoms, 16 k-points) to 59 min (36 atoms, 12 k-points) on 16 vCPUs, summing to 2.7 h.", "Together these used 64 vCPU-hours.", "These runs were for 6 cuts of its faces together."]}}